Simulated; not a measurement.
{"formula": "CeAsOSe2", "space_group": "P2_1/m", "property": "band gap", "method": {"name": "HSE06, without phonons or spin–orbit coupling", "program": "dft", "known_error": "In our tests HSE06 left no gap in two magnets that are measured to have one of about 1 eV or more."}, "notes": ["The calculation keeps the crystal's symmetry, so it could miss a gap that needs orbitals or charges to order, or atoms to pair.", "The remaining notes are on the crystal's structure and ground state.", "r²SCAN leaves the 4f electron of trivalent Ce at the Fermi level, which can make an insulator a metal. A partly filled 4f shell has several states in r²SCAN, and a calculation can end in one that is up to 0.1 eV per atom above the lowest.", "r²SCAN can give a metal moments that are too large, or that the real one lacks, and can choose the wrong order."], "caution": "The crystal's structure or ground state is in some doubt; see the notes after the results.", "values": {"band_gap_eV": 0.0, "sizes_of_the_largest_moments_within_atomic_spheres_μB": {"Ce": 0.9}}, "structure": {"cell": {"a": 4.047, "b": 3.959, "c": 13.899, "beta": 91.58}, "sites": [["Ce", "2e", 0.2434, 0.25, 0.4105], ["As", "2e", 0.3168, 0.25, 0.8671], ["O", "2e", 0.7505, 0.25, 0.499], ["Se", "2e", 0.2662, 0.25, 0.6937], ["Se", "2e", 0.3033, 0.25, 0.1137]], "relaxed_in": "r²SCAN", "starting_structure": "a calculated one, made by putting other elements into a structure from the Materials Project or the Crystallography Open Database and relaxing it with the learned potential PET-OMat"}, "ground_state": {"method": "r²SCAN", "program": "dft", "energy_above_hull_meV_per_atom": 15, "band_gap_eV": 0.0, "magnetic_order": "ferromagnetic", "kind_of_order_is_decided_in_this_method": false}, "notes_on_the_results": {"notes": ["It isn't counted as a half-metal in HSE06: the minority spin has a gap of 0.54 eV, but the Fermi level lies at or beyond its upper edge.", "The remaining notes are on the crystal's structure and ground state.", "The crystal's relaxation began in space group P4/nmm with 10 atoms in the primitive cell, and didn't keep that symmetry.", "The magnetic order is undecided, since the lowest states are too close to rank with confidence."]}, "run_times": {"this_property": ["HSE06 single point with band energies, 2 runs (10 atoms, 98 k-points, bands at 9 k-points, spin-polarised): 16 to 64 min each on 16 vCPUs (Intel Xeon).", "PBEsol+U single point, 2 runs (10 atoms, 12 k-points, spin-polarised): 27 s to 6.7 min each on 4 vCPUs (Intel Xeon).", "PBEsol+U search for the lowest filling of the orbitals (10 atoms, 12 k-points, spin-polarised, light settings): 1.9 min on 4 vCPUs (Intel Xeon).", "Together these used 22 vCPU-hours."]}}